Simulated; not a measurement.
{"formula": "LiMg2ReN4", "space_group": "Pmn2_1", "property": "phonon spectrum", "method": {"name": "harmonic phonons by finite displacements in r²SCAN", "program": "The DFT code for the forces and phonopy 4.13 for the interpolation, with our own scripts for the force constants and sums", "known_error": "In our tests of r²SCAN on insulators without moments, the highest optical frequency at Γ, without any longitudinal shift, was typically 1.3% from the measured one (91 crystals) and the entropy at 298 K 1.2% (62), with nine in ten within about 6 and 4%, but one soft polar mode was 30% too low."}, "notes": ["The force constants are from frozen waves at 8 distinct wavevectors, on a superlattice that is at least 10 Å across.", "The LO–TO splitting is from Born charges and ε∞ found by perturbation theory with r²SCAN.", "The sums over the modes are given whether or not the crystal survives to each temperature, and leave out anharmonicity and thermal expansion.", "An instability between the calculated wavevectors could be missed, as could a weak one to a uniform strain.", "The Debye temperature is that of a Debye spectrum with the same mean frequency, and can lie far from the usual one, which rests on the sound waves.", "The dispersion's lines are in the reciprocal axes of the conventional cell, and run from Γ up to the wave that doubles the primitive cell. A point with * is interpolated, which is least sure for the lowest branches, and can make a real mode imaginary. At ζ = 0 the longitudinal modes have their shift for that direction.", "Wavevectors q are in the reciprocal axes of the conventional cell.", "The values leave out spin–orbit coupling.", "The remaining notes are on the crystal's structure and ground state.", "The gap in r²SCAN is typically 20 to 30% too narrow, by our tests."], "values": {"has_imaginary_modes": false, "highest_frequency_cm-1": 981, "optical_frequencies_at_gamma_cm-1": [121, 130, 134, 169, 227, 228, 232, 249, 258, 271, 281, 288, 296, 314, 322, 324, 335, 342, 355, 364, 379, 387, 392, 410, 413, 433, 455, 455, 467, 469, 470, 514, 525, 549, 557, 575, 583, 785, 796, 816, 837, 845, 846, 971, 973], "frequencies_at_zone_boundary_cm-1": {"q = (0, 1/2, 0)": [74, 91, 94, 112, 121, 137, 151, 202, 211, 230, 234, 254, 273, 276, 290, 297, 316, 318, 335, 336, 342, 342, 357, 375, 384, 390, 405, 412, 448, 457, 474, 476, 477, 477, 517, 549, 555, 565, 577, 579, 791, 815, 815, 843, 844, 926, 972, 978], "q = (1/2, 0, 0)": [82, 82, 85, 85, 111, 111, 228, 228, 240, 240, 257, 257, 276, 276, 289, 289, 306, 306, 338, 338, 353, 353, 379, 379, 389, 389, 402, 402, 444, 444, 459, 459, 473, 473, 517, 517, 562, 562, 588, 588, 802, 802, 830, 830, 889, 889, 972, 972], "q = (0, 0, 1/2)": [94, 94, 97, 97, 130, 130, 152, 152, 174, 174, 216, 216, 275, 275, 277, 277, 298, 298, 337, 337, 370, 370, 385, 385, 393, 393, 414, 414, 460, 460, 474, 474, 484, 484, 537, 537, 551, 551, 584, 584, 818, 818, 819, 819, 879, 879, 978, 978], "q = (1/2, 1/2, 0)": [95, 95, 99, 99, 149, 149, 189, 189, 204, 204, 261, 261, 280, 280, 296, 296, 308, 308, 336, 336, 353, 353, 361, 361, 393, 393, 400, 400, 438, 438, 468, 468, 481, 481, 522, 522, 579, 579, 581, 581, 795, 795, 824, 824, 896, 896, 974, 974], "q = (1/2, 0, 1/2)": [102, 102, 105, 105, 130, 130, 158, 158, 174, 174, 237, 237, 251, 251, 287, 287, 318, 318, 352, 352, 356, 356, 366, 366, 400, 400, 412, 412, 448, 448, 475, 475, 480, 480, 524, 524, 554, 554, 602, 602, 809, 809, 833, 833, 874, 874, 978, 978], "q = (0, 1/2, 1/2)": [115, 115, 116, 116, 142, 142, 152, 152, 191, 191, 198, 198, 238, 238, 253, 253, 317, 317, 337, 337, 340, 340, 390, 390, 409, 409, 410, 410, 450, 450, 477, 477, 516, 516, 522, 522, 551, 551, 584, 584, 819, 819, 831, 831, 880, 880, 980, 980], "q = (1/2, 1/2, 1/2)": [115, 115, 130, 130, 136, 136, 156, 156, 193, 193, 209, 209, 242, 242, 273, 273, 293, 293, 340, 340, 359, 359, 385, 385, 399, 399, 406, 406, 465, 465, 480, 480, 484, 484, 516, 516, 556, 556, 586, 586, 829, 829, 851, 851, 860, 860, 980, 980]}, "dispersion_cm-1": {"(ζ, 0, 0)": {"ζ = 0": [0, 0, 0, 121, 130, 134, 169, 227, 231, 232, 258, 263, 271, 281, 288, 296, 314, 322, 324, 342, 355, 364, 368, 379, 389, 392, 410, 413, 433, 455, 456, 467, 469, 470, 514, 525, 557, 564, 575, 593, 796, 816, 837, 845, 846, 905, 971, 973], "ζ = 1/4*": [41, 43, 65, 117, 118, 124, 194, 221, 238, 245, 257, 262, 273, 276, 285, 294, 302, 320, 334, 347, 353, 357, 364, 383, 389, 391, 407, 408, 436, 453, 458, 464, 470, 472, 514, 522, 559, 564, 580, 592, 796, 817, 820, 840, 868, 901, 971, 973], "ζ = 1/2": [82, 82, 85, 85, 111, 111, 228, 228, 240, 240, 257, 257, 276, 276, 289, 289, 306, 306, 338, 338, 353, 353, 379, 379, 389, 389, 402, 402, 444, 444, 459, 459, 473, 473, 517, 517, 562, 562, 588, 588, 802, 802, 830, 830, 889, 889, 972, 972]}, "(0, ζ, 0)": {"ζ = 0": [0, 0, 0, 121, 130, 134, 169, 227, 228, 232, 249, 263, 271, 287, 288, 296, 314, 324, 335, 335, 342, 355, 365, 379, 387, 392, 410, 413, 433, 455, 462, 467, 469, 489, 514, 549, 557, 559, 575, 583, 785, 796, 816, 844, 846, 935, 971, 973], "ζ = 1/4*": [47, 47, 85, 118, 124, 140, 160, 207, 220, 233, 237, 257, 272, 283, 293, 296, 301, 328, 329, 340, 350, 352, 357, 380, 387, 390, 402, 412, 439, 462, 466, 471, 472, 483, 515, 549, 556, 562, 576, 581, 788, 804, 816, 844, 845, 930, 972, 975], "ζ = 1/2": [74, 91, 94, 112, 121, 137, 151, 202, 211, 230, 234, 254, 273, 276, 290, 297, 316, 318, 335, 336, 342, 342, 357, 375, 384, 390, 405, 412, 448, 457, 474, 476, 477, 477, 517, 549, 555, 565, 577, 579, 791, 815, 815, 843, 844, 926, 972, 978]}, "(0, 0, ζ)": {"ζ = 0": [0, 0, 0, 121, 130, 134, 169, 227, 228, 232, 249, 258, 281, 288, 291, 296, 314, 322, 335, 336, 346, 355, 364, 387, 388, 392, 413, 417, 448, 455, 455, 469, 469, 470, 525, 546, 549, 557, 575, 583, 785, 797, 837, 845, 846, 921, 972, 973], "ζ = 1/4*": [50, 54, 83, 120, 123, 130, 149, 205, 206, 206, 225, 236, 257, 279, 292, 300, 301, 318, 334, 337, 353, 361, 373, 387, 394, 397, 416, 420, 454, 455, 465, 471, 476, 479, 526, 545, 549, 554, 580, 584, 795, 804, 833, 839, 854, 907, 975, 976], "ζ = 1/2": [94, 94, 97, 97, 130, 130, 152, 152, 174, 174, 216, 216, 275, 275, 277, 277, 298, 298, 337, 337, 370, 370, 385, 385, 393, 393, 414, 414, 460, 460, 474, 474, 484, 484, 537, 537, 551, 551, 584, 584, 818, 818, 819, 819, 879, 879, 978, 978]}}, "density_of_states": {"bin_width_cm-1": 50, "percent_of_modes": [0, 4, 8, 5, 7, 9, 9, 11, 7, 10, 5, 8, 0, 0, 0, 1, 8, 3, 1, 4]}, "mean_frequency_cm-1": 427, "mean_frequency_by_element_cm-1": {"Li": 347, "Mg": 317, "Re": 207, "N": 556}, "debye_temperature_of_the_mean_frequency_K": 818, "widest_gap_cm-1": 183, "branch_groups": [{"branches": 28, "range_cm-1": [0, 421], "kinetic_energy_percent": {"Mg": 35, "N": 25, "Li": 21, "Re": 19}}, {"branches": 12, "range_cm-1": [433, 602], "kinetic_energy_percent": {"N": 80, "Mg": 18}}, {"branches": 6, "range_cm-1": [785, 935], "kinetic_energy_percent": {"N": 91}}, {"branches": 2, "range_cm-1": [971, 981], "kinetic_energy_percent": {"N": 99}}], "zero_point_energy_meV_per_atom": 79.3, "vibrational_free_energy_meV_per_atom": {"50 K": 79, "100 K": 78, "200 K": 71, "298 K": 58, "600 K": -17, "1000 K": -169}, "vibrational_entropy_J_per_K_mol_atoms": {"50 K": 0.8, "100 K": 3.4, "200 K": 10.0, "298 K": 16.2, "600 K": 30.4, "1000 K": 42.3}, "isochoric_heat_capacity_J_per_K_mol_atoms": {"50 K": 1.9, "100 K": 6.0, "200 K": 13.3, "298 K": 17.5, "600 K": 22.4, "1000 K": 24.0}, "isochoric_specific_heat_at_298_K_J_per_g_K": 0.471, "mean_on_site_force_constant_N_per_m": {"Li": 51, "Mg": 166, "Re": 968, "N": 306}, "rms_displacement_along_one_axis_at_298_K_Å": {"Li": 0.114, "Mg": 0.082, "Re": 0.061, "N": 0.082}, "rms_displacement_along_one_axis_at_0_K_Å": {"Li": 0.086, "Mg": 0.052, "Re": 0.027, "N": 0.055}, "rms_displacement_by_axis_at_298_K_Å": {"Li": {"a": 0.114, "b": 0.108, "c": 0.119}, "Mg": {"a": 0.077, "b": 0.078, "c": 0.089}, "Re": {"a": 0.06, "b": 0.057, "c": 0.065}, "N": {"a": 0.08, "b": 0.079, "c": 0.086}}}, "structure": {"cell": {"a": 6.767, "b": 5.693, "c": 5.24}, "sites": [["Li", "2a", 0, 0.1583, 0], ["Mg", "4b", 0.2468, 0.3258, 0.4978], ["Re", "2a", 0, 0.8266, 0.4896], ["N", "2a", 0, 0.1307, 0.593], ["N", "2a", 0, 0.8174, 0.1457], ["N", "4b", 0.2212, 0.6777, 0.6002]], "relaxed_in": "r²SCAN", "starting_structure": "a calculated one from the Alexandria database"}, "ground_state": {"method": "r²SCAN", "program": "dft", "energy_above_hull_meV_per_atom": 0, "magnetic_order": "none"}, "notes_on_the_results": {"notes": ["The optical frequencies at Γ are without the shift of the longitudinal modes, which takes none above the highest.", "The zone's boundary is listed only where a wave doubles the cell. The softest mode there has 66% of its kinetic energy on Re, 18% on N and 13% on Mg, and moves the atoms mostly along a."]}, "run_times": {"this_property": ["r²SCAN single point, 29 runs (16 atoms, 96 k-points): 25 to 40 s each on 4 vCPUs (Intel Xeon), summing to 15 min.", "r²SCAN single point, 90 runs (32 atoms, 48 k-points): 14 to 42 s each on 16 vCPUs (Intel Xeon), summing to 32 min.", "r²SCAN DFPT permittivity and Born charges with their ground state (16 atoms, 48 k-points, further k-points of its own for the field's response): 10 s on 16 vCPUs (Intel Xeon).", "phonopy, phonon spectrum and thermal properties from given force constants (16 atoms): 4 s on 4 vCPUs (AMD EPYC).", "phonopy, phonon density of states from given force constants (16 atoms): 3 s on 4 vCPUs (AMD EPYC).", "phonopy, phonon dispersion from given force constants (16 atoms): 2 s on 4 vCPUs (AMD EPYC).", "Together these used 9.6 vCPU-hours."]}}